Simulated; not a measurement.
{"title": "The residual resistivity of TiSi2 (C54) with H between the sites, 2.9 for each 100 of all its sites", "composition, at.%": {"Ti": 32.4, "Si": 64.8, "H": 2.8}, "the perfect crystal": "TiSi2 (C54), Fddd (70)", "series": ["The residual resistivity of TiSi2 (C54) with H between the sites", "The residual resistivity of TiSi2 (C54) with defects, about 3 for each 100 of all the crystal's sites", "The residual resistivity of conductors with H between the sites, about 3 for each 100 of all the crystal's sites"], "method": "The Kubo–Greenwood formula, summed by our own script on the levels and velocities of plane-wave PAW DFT in VASP 6.6.1, in r²SCAN, PBEsol and LDA, all on structures that PBEsol relaxed at 400 eV on 2×2×2 k-points. Each method has one self-consistent run on each cell, on 8 other inequivalent k-points, at 400 eV, with a Gaussian smearing of 0.1 eV and the PBE PAW datasets H, Si and Ti_pv. The runs have no spin, and no moments were tried. A periodic cell conducts perfectly by itself, so each one's conductivity, as a mean over directions, was summed with an added scattering rate η of 0.1 to 0.5 eV (a Lorentzian's half width), and fitted to 1/(ρ + aη) + cη. The result is the cells' mean ρ, and the extrapolation is our own. The atoms are at rest, so it leaves out phonons, as well as grain boundaries, surfaces, spin–orbit coupling and localisation beyond the cell.", "structures found by": "Three supercells of different shapes each had 70 Ti and 140 Si sites. In each, 6 H atoms were put at random, but at least 2.1 Å apart, on images of one place. That place is the lowest that the learned potential PET-MAD found for a lone one, by relaxing it from 8 holes and points between neighbours. Each cell was shaken and relaxed on PET-MAD, and PBEsol then relaxed its atoms and its cell. The disorder is frozen in, and wasn't annealed. We didn't calculate whether the crystal would hold so much, or would hold it in this form, so a real film may instead have other defects, clusters or a second phase.", "our tests": "We compared about 680 of our results with about 3 defects for each 100 sites, in PBEsol, with the dilute limit by another method and program, which they needn't match exactly. In hosts with ample carriers, about 530 defects with no spin gave a median of 0.99 times that limit, with four fifths between 0.78 and 1.22 times, and all between 0.3 and 2.5. Another 70 weak scatterers, whose limit is under 5 µΩ·cm, gave 0.8 to 2.3 times, and 34 that were run with spin 0.2 to 1.9. In semimetals and other hosts with few carriers, 46 gave 0.1 to 3.3 times. That leaves out the cases that we call unresolved and ten whose guests lay in another place, and no larger amount was compared. The functionals share these errors, so their spread is no bound on them.", "lab check": "This method narrowly passed its lab check on crystals. r²SCAN (or PBEsol, for three with moments) was off by a factor of 1.32 on average, where our limit for passing is 1.35, against the measured residual resistivities of 21 crystals with 2 to 26% of vacancies or solutes. It gave 0.6 to 1.3 times the measured value, but 3.5 times for one nitride whose perfect crystal is unstable. It put in the right order all ten pairs that differ only in amount, and whose measured values differ by over 20%. None had interstitials or exchanged atoms, and none was of NiAl, TiN, Ru, Mo, Rh or Ir.", "doubts": ["The perfect crystal should give zero, but gives 1.1 µΩ·cm in r²SCAN, 1.4 µΩ·cm in PBEsol and 1.4 µΩ·cm in LDA, as the fit can take low transitions between a crystal's own bands for scattering. This value may be too high by about as much.", "Some of these results are doubtful; see the notes after them."], "the methods' range, as % of their mean": 5, "each element's rough share of the states at the Fermi level within the atoms' spheres, in r²SCAN, %": {"Ti": 82, "Si": 18, "H": 0}, "the first cell": {"vectors, Å": [[-4.765, -12.286, 4.252], [4.766, 4.105, 12.787], [-11.921, 8.2, 4.268]], "atoms, Å": [["H", -11.74, -1.51, 9.55], ["H", -8.48, -4.6, 5.41], ["H", -5.82, -0.5, 15.88], ["H", 1.0, 4.62, 11.7], ["H", -3.76, -3.57, 3.16], ["H", -1.38, 0.53, 3.16], ["Si", -15.47, -3.38, 10.63], ["Si", -3.57, -8.9, 6.38], ["Si", -14.3, -2.75, 12.78], ["Si", -2.38, -5.42, 8.52], ["Si", -3.58, -3.38, 6.38], ["Si", -3.58, -0.69, 6.4], ["Si", -2.38, -2.75, 8.52], ["Si", -2.38, 2.77, 8.53], ["Si", -1.2, 0.72, 6.37], ["Si", -1.19, 3.4, 6.4], ["Si", 0.0, 1.34, 8.51], ["Si", -4.76, -5.43, 12.78], ["Si", -3.57, -7.48, 10.65], ["Si", -3.57, -4.8, 10.66], ["Si", -2.38, -6.85, 12.78], ["Si", -2.38, -1.34, 12.78], ["Si", -1.19, -3.39, 10.65], ["Si", -1.19, -0.7, 10.65], ["Si", 0.0, -2.76, 12.77], ["Si", -0.02, 2.72, 12.81], ["Si", 1.19, 0.66, 10.65], ["Si", 1.21, 3.23, 10.59], ["Si", 2.39, 1.31, 12.79], ["Si", -2.37, -5.42, 17.04], ["Si", -1.17, -7.48, 14.89], ["Si", -1.19, -4.8, 14.9], ["Si", -4.76, -10.96, 4.25], ["Si", -4.79, -5.47, 4.28], ["Si", 1.19, -3.44, 14.91], ["Si", 1.21, -0.87, 14.85], ["Si", -2.39, -6.86, 4.26], ["Si", -2.39, -1.35, 4.29], ["Si", -1.16, -3.44, 2.12], ["Si", -1.17, -0.88, 2.07], ["Si", -11.91, 5.43, 8.54], ["Si", -4.75, -9.51, 8.52], ["Si", -5.95, 0.73, 6.4], ["Si", -5.97, 3.4, 6.41], ["Si", -4.77, 1.35, 8.53], ["Si", -9.53, -5.43, 12.78], ["Si", -3.58, 4.81, 6.4], ["Si", -8.34, -4.8, 10.66], ["Si", -2.39, 5.45, 8.52], ["Si", -7.15, -1.32, 12.78], ["Si", -5.94, -3.39, 10.67], ["Si", -5.96, -0.7, 10.66], ["Si", -4.76, -2.75, 12.78], ["Si", -4.77, 2.78, 12.78], ["Si", -3.58, 0.71, 10.65], ["Si", -3.58, 3.39, 10.66], ["Si", -2.4, 1.34, 12.78], ["Si", -2.41, 6.88, 12.8], ["Si", -1.22, 4.81, 10.63], ["Si", -5.97, -4.8, 14.91], ["Si", -0.1, 5.52, 12.8], ["Si", -4.77, -1.47, 17.04], ["Si", -3.56, -3.39, 14.91], ["Si", -3.55, -0.71, 14.91], ["Si", -2.36, -2.78, 17.05], ["Si", -7.16, -1.3, 4.26], ["Si", -1.22, 0.73, 14.89], ["Si", -1.21, 3.41, 14.92], ["Si", -4.85, -2.67, 4.29], ["Si", -4.79, 2.79, 4.28], ["Si", -3.61, 0.72, 2.09], ["Si", -8.34, -8.9, 6.39], ["Si", -2.47, 1.43, 4.29], ["Si", -7.15, -5.42, 8.53], ["Si", -5.94, -7.48, 6.4], ["Si", -5.93, -4.8, 6.41], ["Si", -4.76, -6.84, 8.53], ["Si", -4.76, -1.32, 8.53], ["Si", -8.34, 4.81, 6.4], ["Si", -8.35, 7.48, 6.4], ["Si", -7.15, 5.44, 8.53], ["Si", -11.91, -1.33, 12.76], ["Si", -10.7, -3.42, 10.67], ["Si", -10.65, -0.62, 10.68], ["Si", -9.53, -2.74, 12.79], ["Si", -9.54, 2.78, 12.78], ["Si", -8.34, 0.73, 10.64], ["Si", -8.35, 3.41, 10.65], ["Si", -7.18, 1.35, 12.75], ["Si", -7.15, 6.86, 12.78], ["Si", -5.96, 4.82, 10.65], ["Si", -5.96, 7.5, 10.65], ["Si", -4.77, 5.45, 12.78], ["Si", -9.54, -1.33, 17.04], ["Si", -8.35, -3.38, 14.9], ["Si", -8.37, -0.7, 14.9], ["Si", -7.18, -2.77, 17.04], ["Si", -7.16, 2.79, 17.05], ["Si", -5.97, 0.91, 14.84], ["Si", -5.96, 3.46, 14.92], ["Si", -4.77, 1.42, 17.05], ["Si", -9.54, 2.76, 4.26], ["Si", -3.58, 4.83, 14.91], ["Si", -3.59, 7.5, 14.93], ["Si", -7.15, 1.35, 4.27], ["Si", -11.92, -5.48, 8.53], ["Si", -10.73, -7.48, 6.39], ["Si", -10.75, -4.82, 6.39], ["Si", -9.53, -6.84, 8.53], ["Si", -9.51, -1.32, 8.51], ["Si", -8.33, -3.2, 6.46], ["Si", -8.34, -0.64, 6.39], ["Si", -7.12, -2.75, 8.57], ["Si", -7.15, 2.77, 8.53], ["Si", -13.12, 0.73, 10.65], ["Si", -1.19, -4.8, 6.39], ["Si", -11.93, 1.36, 12.78], ["Si", 0.0, -1.34, 8.52], ["Si", -10.73, 4.81, 10.66], ["Si", -10.73, 7.49, 10.66], ["Si", -9.54, 5.45, 12.78], ["Si", 2.42, 2.77, 8.48], ["Si", -8.34, 8.91, 10.65], ["Si", -13.1, -0.69, 14.89], ["Si", -7.15, 9.54, 12.78], ["Si", 0.0, -5.43, 12.77], ["Si", -10.73, 0.72, 14.9], ["Si", -10.73, 3.4, 14.91], ["Si", -9.55, 1.36, 17.02], ["Si", -9.5, 6.86, 17.01], ["Si", -8.35, 4.82, 14.91], ["Si", -8.33, 7.5, 14.9], ["Si", -7.15, 5.45, 17.04], ["Si", -7.12, 10.96, 17.01], ["Si", -5.96, 8.92, 14.91], ["Si", -10.72, -0.69, 19.15], ["Si", -9.54, 5.43, 4.26], ["Si", -14.33, -1.34, 8.51], ["Si", -8.37, 0.73, 19.13], ["Si", -13.11, -0.72, 6.39], ["Si", -11.93, -2.92, 8.46], ["Si", -11.92, 2.77, 8.52], ["Si", -10.73, 0.72, 6.39], ["Si", -10.72, 3.39, 6.39], ["Si", -9.54, 1.36, 8.52], ["Si", -9.54, 6.86, 8.52], ["Ti", -1.19, -6.14, 10.65], ["Ti", -2.38, -8.19, 8.51], ["Ti", -1.18, 2.06, 10.66], ["Ti", -2.38, 0.01, 8.52], ["Ti", -3.58, -6.14, 14.92], ["Ti", 0.0, 4.1, 8.52], ["Ti", -1.18, -2.04, 14.92], ["Ti", -2.38, -4.09, 12.78], ["Ti", -3.57, -2.04, 2.14], ["Ti", 0.0, -0.01, 12.79], ["Ti", -5.96, -10.23, 6.39], ["Ti", 2.39, 4.08, 12.76], ["Ti", -3.57, -6.14, 6.39], ["Ti", -4.77, -8.2, 4.26], ["Ti", -1.19, -2.05, 6.4], ["Ti", -2.39, -4.11, 4.24], ["Ti", 1.19, 2.05, 6.39], ["Ti", 0.0, 0.0, 4.23], ["Ti", -3.58, 6.15, 10.66], ["Ti", -4.77, 4.11, 8.53], ["Ti", -5.97, -2.05, 14.9], ["Ti", -7.15, -4.09, 12.78], ["Ti", -3.58, 2.06, 14.92], ["Ti", -4.77, 0.01, 12.78], ["Ti", -1.2, 6.17, 14.94], ["Ti", -2.38, 4.11, 12.78], ["Ti", -8.33, -6.15, 6.4], ["Ti", -4.77, -4.09, 17.04], ["Ti", -5.98, -2.03, 6.42], ["Ti", -7.15, -4.08, 4.28], ["Ti", -3.58, 2.07, 6.41], ["Ti", -4.76, 0.01, 4.26], ["Ti", -5.96, -6.14, 10.65], ["Ti", -7.15, -8.18, 8.52], ["Ti", -3.57, -2.04, 10.66], ["Ti", -4.76, -4.08, 8.53], ["Ti", -10.73, -2.03, 14.9], ["Ti", -11.92, -4.09, 12.78], ["Ti", -8.34, 2.06, 14.91], ["Ti", -9.53, 0.02, 12.79], ["Ti", -5.96, 6.17, 14.91], ["Ti", -7.15, 4.11, 12.78], ["Ti", -8.34, -2.03, 19.17], ["Ti", -4.77, 8.2, 12.78], ["Ti", -10.72, -2.04, 6.39], ["Ti", -7.14, 0.02, 17.01], ["Ti", -8.34, 2.07, 6.4], ["Ti", -4.77, 4.13, 17.05], ["Ti", -5.96, 6.15, 6.4], ["Ti", -7.15, 4.1, 4.27], ["Ti", -8.35, -2.03, 10.66], ["Ti", -9.54, -4.08, 8.52], ["Ti", -5.96, 2.06, 10.65], ["Ti", -7.15, 0.01, 8.52], ["Ti", 1.19, -2.05, 10.64], ["Ti", 0.0, -4.09, 8.52], ["Ti", -8.35, 10.25, 14.91], ["Ti", -9.54, 8.2, 12.78], ["Ti", -10.73, 2.05, 19.17], ["Ti", -11.91, 0.01, 17.03], ["Ti", -13.12, 2.05, 6.39], ["Ti", -9.53, 4.11, 17.04], ["Ti", -10.73, 6.15, 6.39], ["Ti", -7.15, 8.2, 17.03], ["Ti", -13.11, -2.05, 10.63], ["Ti", -14.29, -4.1, 8.5], ["Ti", -10.73, 2.06, 10.65], ["Ti", -11.92, 0.01, 8.52], ["Ti", -8.35, 6.16, 10.65], ["Ti", -9.54, 4.1, 8.52]]}, "notes_on_the_results": {"doubts": ["In r²SCAN, PBEsol and LDA a higher range of η moves the value by over 20%."]}, "run_times": ["relaxations with the learned potential PET-MAD, and not DFT, 5 runs (55 to 216 atoms): 32 to 85 s each on 4 vCPUs (AMD EPYC, Intel Xeon).", "PBEsol relaxation, in VASP, 4 runs (210 to 216 atoms): 601 to 2,785 s each on 32 vCPUs (AMD EPYC, Intel Xeon).", "r²SCAN single point with optical matrix elements, in VASP, 6 runs (210 to 216 atoms): 2,453 to 3,660 s each on 32 vCPUs (AMD EPYC).", "PBEsol single point with optical matrix elements, in VASP, 6 runs (210 to 216 atoms): 1,251 to 2,320 s each on 32 vCPUs (AMD EPYC).", "LDA single point with optical matrix elements, in VASP, 6 runs (210 to 216 atoms): 875 to 2,370 s each on 32 vCPUs (AMD EPYC, Intel Xeon)."]}